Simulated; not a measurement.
{"formula": "MoTeSe", "space_group": "R3m", "property": "large polarons", "method": {"name": "r²SCAN+rVV10, by Fröhlich's model and Feynman's solution of it, from the band masses, the Born charges and the vibrations at Γ, with the response to a field in r²SCAN", "program": "dft", "known_error": "In our tests on six simple semiconductors and halides, the electrons' coupling lay within 20% of the value that follows from measurements in five (listed by Devreese, arXiv:cond-mat/0004497) and was half of it in CuCl (whose measured phonon we took from memory), and holes, edges of d or f bands and compounds of Pb, Bi or Po weren't tested."}, "notes": ["Spin–orbit coupling is left out. Where an edge is made of the levels of Te or Se, other than s levels, it can change that carrier's mass severalfold, and the other values change with the mass.", "Masses are in electron masses, at the polar phonons' energy from each band edge, and α is the Fröhlich coupling. The model leaves out short-range forces, which can trap a carrier whatever its α.", "Here k is in the reciprocal vectors of the cell that is given.", "The remaining notes are on the crystal's structure and ground state.", "Without spin–orbit coupling, a narrow gap in r²SCAN+rVV10 of a compound of Sb, Te, Hg or Tl can be too wide as well as too narrow."], "caution": "Some of these results are doubtful; see the notes after them.", "values": {"electron_frohlich_coupling": 0.062, "electron_polaron_binding_meV": 1.7, "electron_polaron_mass_m_e": 0.58, "hole_frohlich_coupling": 0.086, "hole_polaron_binding_meV": 2.4, "hole_polaron_mass_m_e": 1.1, "mean_longitudinal_polar_phonon_meV": 28}, "structure": {"cell": {"a": 3.426, "c": 20.419}, "sites": [["Mo", "3a", 0, 0, 0], ["Te", "3a", 0, 0, 0.2426], ["Se", "3a", 0, 0, 0.4117]], "relaxed_in": "r²SCAN+rVV10", "starting_structure": "a calculated one from the Open Quantum Materials Database"}, "ground_state": {"method": "r²SCAN+rVV10", "program": "dft", "energy_above_hull_meV_per_atom": 27, "magnetic_order": "none"}, "notes_on_the_results": {"notes": ["ε∞ is 14.58 and ε₀ is 15.4, and 1/ε∞ − 1/ε₀, as a mean over directions, is 0.00366. The longitudinal polar modes that screen most lie between 18 and 33 meV.", "Electrons, at a point near k = (0.2, 0.2, 0): the conductivity mass is 0.57, and α uses ⟨√m⟩² = 0.58. Summed over the polar modes, α is 0.06, and with a mean phonon of 28 meV the length √(ħ/2mω) is 15.3 Å. The polaron is bound by 1.7 meV, and its mass is 0.58. Another valley at a point near k = (0.33, 0.33, 0.5), 0.12 eV further from the gap, is left out.", "Holes, at the zone-boundary point k = (0, 0, 1.5): the conductivity mass is 1.1, and α uses ⟨√m⟩² = 1.1. Summed over the polar modes, α is 0.09, and with a mean phonon of 28 meV the length √(ħ/2mω) is 11.0 Å. The polaron is bound by 2.4 meV, and its mass is 1.1.", "With so narrow a calculated gap, ε∞ and a light band's mass can be far off, and the polarons' values with them."]}, "run_times": {"this_property": ["r²SCAN+rVV10 finite-difference Γ-point phonons with their ground state (3 atoms, 432 k-points): 16 s on 16 vCPUs (Intel Xeon).", "r²SCAN DFPT permittivity and Born charges with their ground state (3 atoms, 432 k-points, further k-points of its own for the field's response): 39 s on 4 vCPUs (Intel Xeon).", "r²SCAN+rVV10 single point with band energies, 5 runs (3 atoms, 432 k-points): from 9 s (bands at 1 k-point) to 14 s (bands at 15 k-points) on 4 vCPUs (Intel Xeon), summing to 58 s.", "Together these used 11 vCPU-minutes."]}}